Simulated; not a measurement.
{"formula": "LiMg2InSe4", "space_group": "Pmn2_1", "property": "point defect", "of": {"defect": "In on Mg's site"}, "method": {"name": "r²SCAN+rVV10 supercell at one k-point, searched from several starting structures in PBEsol, corrected for its size, and set against HSE06's band edges", "program": "VASP 6.6.1, with our DFT code for the band edges and the permittivity, and pydefect 0.10.1 for the correction"}, "notes": ["Charges from +1 to −1 were calculated, in a supercell of 48 atoms whose images lie 9.9 Å apart. There, at one mean-value k-point, away from Γ, VASP relaxed ten defect structures with PBEsol, and then, with r²SCAN+rVV10, the best at each charge that the defect held. A relaxation stops, often at its first step in the second functional, once it is predicted to gain under 4 meV more in the first or 8 meV in the second, and that gain is counted. One that runs out of steps may have up to 50 meV left. The size correction (after Kumagai and Oba) uses a static permittivity of 7.0 to 7.6 by axis.", "The remaining notes are on the crystal's structure and ground state.", "The gap in r²SCAN+rVV10 is typically 20 to 30% too narrow, by our tests."], "caution": "Some of these results are doubtful; see the notes after them.", "values": {"host_band_gap_eV": 3.11, "stable_charges": null, "transition_levels": [{"charges": "+1/0", "above_valence_band_eV": null, "below_conduction_band_eV": null}, {"charges": "0/-1", "above_valence_band_eV": null, "below_conduction_band_eV": null}], "formation_energy_with_fermi_level_at_valence_band_top_eV": {"+1": -1.73, "0": null, "-1": 3.82}, "formation_energy_with_fermi_level_in_mid_gap_eV": null, "growth_for_these_energies": {"favours_the_defect": "most", "chemical_potentials_from_elements_at_0_K_eV": {"In": -0.58, "Mg": -2.22}, "in_equilibrium_with": ["the phases into which the crystal would decompose, in its place", "solid MgSe from the Materials Project", "solid InSe from the Materials Project"]}, "opposite_growth": {"chemical_potentials_from_elements_at_0_K_eV": {"In": -1.88, "Mg": -2.88}, "in_equilibrium_with": ["the phases into which the crystal would decompose, in its place", "solid MgSe from the Materials Project", "solid LiInSe₂ from the Materials Project", "solid Li₂Se from the Materials Project", "solid MgSe₂ from the Materials Project"], "adds_to_formation_energy_eV": 0.64}, "unpaired_electrons": {"+1": 0, "0": 1, "-1": 0}}, "structure": {"cell": {"a": 8.431, "b": 7.248, "c": 6.813}, "sites": [["Li", "2a", 0, 0.1624, 0], ["Mg", "4b", 0.2486, 0.3324, 0.4988], ["In", "2a", 0, 0.8309, 0.4977], ["Se", "2a", 0, 0.1668, 0.6269], ["Se", "2a", 0, 0.8313, 0.1171], ["Se", "4b", 0.246, 0.3326, 0.1211]], "relaxed_in": "r²SCAN+rVV10", "starting_structure": "a calculated one from the Alexandria database"}, "ground_state": {"method": "r²SCAN+rVV10", "program": "our DFT code", "energy_above_hull_meV_per_atom": 13, "magnetic_order": "none"}, "notes_on_the_results": {"notes": ["Aligned by the mean electrostatic potential, HSE06's valence-band top lies 0.32 eV below r²SCAN+rVV10's, and its conduction-band bottom 0.15 eV above r²SCAN+rVV10's, whose gap is 2.64 eV with the supercell's settings. Unless it is said below, a deep level stays put while those edges move, so its depth changes by that edge's shift.", "The charges' crossing (+1/−1) lies 2.77 eV above the valence-band top.", "At a charge of +1, it has 4 Se at 2.61 Å, where Mg had 4 Se at 2.57 Å. At a charge of −1, it has 4 Se at 2.84 to 3.09 Å, 1 Mg at 3.24 Å and 1 In at 3.45 Å, where Mg had 4 Se at 2.57 Å, and lies 1.0 Å off the site. At a charge of 0 the defect has the localised electron. 38% of its orbital is on one In, with 50% in all on four Se nearby. The In's 4 bonds to Se, of 2.61 Å, lengthen by 0.16 Å.", "These energies put the crystal 13 meV per atom above its competing phases of other formulas, which is within the functional's error, so it is taken as level with them, which narrows the chemical potentials' range or fixes them.", "The following capture's numbers are only for information, and aren't settled, since the energy of one of its two charges isn't. At a charge of 0 the defect can capture a hole from the valence-band top, which frees 2.46 eV. The atoms then move, by 3.9 amu^½ Å in mass-weighted distance, and give 0.62 eV to phonons, so the emission peaks at 1.84 eV. Of that relaxation, 0.11 eV is the correction for the cell's size, mostly for the ions' polarisation beyond it. The motion and its forces are only those within the cell. By the forces that set off that motion, the phonons' mean energy is 22 meV, and so the Huang–Rhys factor is 28. That makes the band 0.28 eV wide at half its height in the cold, and 0.43 eV at 300 K. The two states' parabolas cross 1.4 eV up, which is the classical barrier to capture without light. Any error in HSE06's gap passes into these energies.", "At a charge of 0 the electron is loosely trapped. In our tests such ones came out up to 1.1 eV deeper than in HSE06, so that charge's energy and levels aren't settled. That charge may be the lowest in mid-gap, so the energy there isn't settled.", "These numbers aren't settled, and are only for information. The charges that came out stable are +1, 0 and −1. With the Fermi level at the valence-band top, the formation energy came out at 0.73 eV at a charge of 0. A localised carrier's energy is from an orbital of the distorted cell without it, and moves with its band edge from r²SCAN to HSE06. Counted from the valence-band top, the runs put the level (+1/0) at 2.46 eV and the level (0/−1) at 3.08 eV. In mid-gap the formation energy came out at −0.18 eV.", "With the Fermi level less than 1.73 eV above the valence-band top its energy is below zero, so it would form until it had pushed the Fermi level back.", "Only the nearest neighbours are listed, so longer bonds may be left out. HSE06 often makes so wide a gap too narrow, by a few tenths of an eV or, in the widest, by over 2 eV, so levels may lie further from one edge or both than is given, and one just inside the true gap may be missed. The edges' error also passes into the formation energies of charged states, and of those with a shallow or localised carrier."], "on_the_method": {"known_error": "This sort of defect wasn't checked systematically, but donors' levels deeper than 0.1 eV were 0.4 eV from measured ones on average, and anion vacancies' 0.6 eV; formation energies were 0.5 eV off for Schottky and Frenkel pairs, nearly all in halides, and a like calculation of neutral oxygen vacancies was 0.8 eV off."}}, "run_times": {"this_property": ["Our DFT code, r²SCAN single point, 2 runs (16 atoms): 16 s (24 k-points) and 33 s (96 k-points) on 4 vCPUs (Intel Xeon).", "Our DFT code, r²SCAN single point with band energies (16 atoms, 24 k-points, bands at 54 k-points): 28 s on 16 vCPUs (Intel Xeon).", "Our DFT code, r²SCAN single point with band energies, 2 runs (16 atoms, bands at 4 k-points): 20 s (24 k-points) and 26 s (54 k-points) on 4 vCPUs (Intel Xeon).", "Our DFT code, HSE06 single point with band energies (16 atoms, 36 k-points, bands at 2 k-points): 3.5 min on 16 vCPUs (Intel Xeon).", "Our DFT code, r²SCAN DFPT Γ-point phonons, permittivity and Born charges with their ground state (16 atoms, 36 k-points, further k-points of its own for the field's response): 2.1 min on 16 vCPUs (Intel Xeon).", "pydefect, finite-size charge corrections, 17 runs: 2 to 4 s each on 4 vCPUs, summing to 48 s.", "Its runs, timed or not, include those on the perfect crystal, and any on an element, but not those behind its hull of competing phases."]}}